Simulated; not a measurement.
{"formula": "InGa5", "space_group": "Cmmm", "property": "electric field gradients and quadrupole couplings", "method": {"name": "r²SCAN", "program": "dft", "known_error": "In our tests on 74 crystals, 83 quadrupole couplings of various elements lay typically 10% from the measured ones, and within 25% four times in five, though small ones can be far off."}, "notes": ["The gradients are for atoms at rest. Vzz is the tensor's principal value of largest size. A coupling is the size of eQVzz/h, for the isotope's tabulated quadrupole moment Q (Stone, IAEA, INDC(NDS)-0833, 2021). A site's number counts its element's sites in the structure's order.", "Spin–orbit coupling is left out, which can move the gradients at and beside In. In our tests it moved some heavy elements' by next to nothing, and Bi's in Bi₂Se₃ by over half."], "caution": "Some of these results are doubtful; see the notes after them.", "structure": {"cell": {"a": 4.669, "b": 12.237, "c": 4.068}, "sites": [["In", "2a", 0, 0, 0], ["Ga", "2c", 0.5, 0, 0.5], ["Ga", "4i", 0, 0.3341, 0], ["Ga", "4j", 0, 0.1804, 0.5]], "relaxed_in": "r²SCAN", "starting_structure": "a calculated one from the Alexandria database"}, "values": {"sites": {"In": {"Vzz_1e21_V_per_m2": 1.58, "asymmetry": 0.91, "isotope": "115In", "quadrupole_coupling_size_MHz": 29.5, "highest_NQR_line_MHz": 4.57}, "Ga1": {"Vzz_1e21_V_per_m2": 2.75, "asymmetry": 0.67, "Vzz_axis": "along a", "isotope": "69Ga", "quadrupole_coupling_size_MHz": 11.4, "highest_NQR_line_MHz": 6.1}, "Ga2": {"Vzz_1e21_V_per_m2": 3.34, "asymmetry": 0.01, "Vzz_axis": "along a", "isotope": "69Ga", "quadrupole_coupling_size_MHz": 13.8, "highest_NQR_line_MHz": 6.9}, "Ga3": {"Vzz_1e21_V_per_m2": 2.42, "asymmetry": 0.14, "Vzz_axis": "along a", "isotope": "69Ga", "quadrupole_coupling_size_MHz": 10.0, "highest_NQR_line_MHz": 5.02}}}, "ground_state": {"method": "r²SCAN", "program": "dft", "energy_above_hull_meV_per_atom": 134, "magnetic_order": "none"}, "notes_on_the_results": {"notes": ["At Ga3, a coarser mesh of k-points changes the gradient by 7%.", "By Löwdin's projections, Ga1's p orbital along the axis of Vzz holds 0.54 electrons, and the two across it 0.59 each on average; Ga2's p orbital along the axis of Vzz holds 0.54 electrons, and the two across it 0.61 each on average; Ga3's p orbital along the axis of Vzz holds 0.56 electrons, and the two across it 0.62 each on average. These counts move charge from anions to cations, so they compare only between sites with like neighbours, and to about 0.03 electron. In our tests an imbalance of under 0.2 electron followed the gradient poorly.", "At In, a coarser mesh of k-points may change the gradient by up to a quarter, or by 0.04 × 10²¹ V/m² where it is small.", "Where the asymmetry is near 1, Vzz's sign and axis say little."]}, "run_times": {"this_property": ["r²SCAN single point with electric field gradients, 2 runs (6 atoms): 9 s (1,760 k-points) and 14 s (3,672 k-points) on 16 vCPUs (AMD EPYC).", "r²SCAN single point (6 atoms, 768 k-points): 21 s on 4 vCPUs (AMD EPYC).", "Together these used 7.5 vCPU-minutes."]}}